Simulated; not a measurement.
{"formula": "AgTaF6", "space_group": "C2/m", "property": "spin–orbit splittings at the band edges", "method": {"name": "r²SCAN with spin–orbit coupling", "program": "dft", "known_error": "In our tests on 11 semiconductors with no atom heavier than tellurium, r²SCAN's split-off energies were typically 5% under the measured ones (in Carrier and Wei, arXiv:cond-mat/0403409), while its gaps are usually too narrow, and its spin splittings have had only one test against measurement (Sakano et al., arXiv:1205.3005)."}, "notes": ["The bands, and so the gap, were made self-consistent with spin–orbit coupling, with no atom moved.", "The crystal has an inversion, which with time reversal keeps every level twofold, so no band's spins are split.", "Coordinates of k are in the reciprocal axes of the conventional cell.", "The remaining notes are on the crystal's structure and ground state.", "r²SCAN puts Cu's and Ag's filled d levels too high, so such a compound's gap is typically 1 to 2 eV too narrow, and can close.", "With spin–orbit coupling a gap in r²SCAN is usually too narrow, so it needn't be nearer the real one than the gap without."], "structure": {"cell": {"a": 8.174, "b": 6.468, "c": 5.407, "beta": 114.67}, "sites": [["Ag", "2a", 0, 0, 0], ["Ta", "2d", 0, 0.5, 0.5], ["F", "4i", 0.2584, 0, 0.4676], ["F", "8j", 0.0656, 0.2925, 0.7753]], "relaxed_in": "r²SCAN", "starting_structure": "a calculated one from the Alexandria database"}, "values": {"r²SCAN_gap_without_the_coupling_eV": 3.91, "r²SCAN_gap_with_the_coupling_eV": 3.74, "valence_top_at": "zone-boundary point k = (1, 0, −0.5)", "conduction_bottom_at": "zone-boundary point k = (1, 0, 0)", "valence_spin_splitting_meV": 0, "valence_spin_splitting_coefficient_α_eV_Å": 0, "conduction_spin_splitting_meV": 0, "conduction_spin_splitting_coefficient_α_eV_Å": 0}, "ground_state": {"method": "r²SCAN", "program": "dft", "energy_above_hull_meV_per_atom": 10, "magnetic_order": "none"}, "notes_on_the_results": {"notes": ["Without the coupling, neither edge is a threefold level that lies clear of the other bands, so no split-off energy is given.", "The remaining notes are on the crystal's structure and ground state.", "The crystal lies 10 meV per atom above another structure of this formula, a measured one (COD 1509333) in space group P4_2/mcm."]}, "run_times": {"this_property": ["r²SCAN+SOC single point with band energies (8 atoms, 75 k-points, with a search for the band edges over many further k-points): 7 s on 16 vCPUs (AMD EPYC)."]}}